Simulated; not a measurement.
{"formula": "Fe5Co2", "space_group": "R-3m", "property": "magnetic ground state among collinear orders", "method": {"name": "r²SCAN", "program": "dft", "known_error": "On metals of V to Ni other than oxides and halides in our tests, it told rightly whether a magnet has a net moment or is an antiferromagnet in 82 of 96, made strong magnets' net moments 14% too large on average, and gave moments to 13 of 22 that have no magnetic order. Its competing phases and elements may have used one too. Put on one zero, their energies agreed within 0.13 meV per atom in nine of ten, but about one magnetic run in fifty ended in another state."}, "notes": ["The moments are spins alone, and a site's is that within a sphere whose radius is about 0.4 of its atom's shortest bond.", "A label such as Fe1 counts that element's sites, in the structure's order.", "Moments that are too large can reverse the polarisation's sign, as they do in iron.", "In our tests r²SCAN made most magnetic metals' net moments too large, a few by over half. A weak moment can be several times too large, and even a large one may not be real."], "caution": "Some of these results are doubtful; see the notes after them.", "values": {"magnetic_order": "ferromagnetic", "kind_of_order_is_decided_in_this_method": true, "net_moment_μB_per_formula_unit": 17.28, "magnetisation_T": 2.5, "site_moments_μB": {"Fe1": 3.0, "Fe2": 2.75, "Fe3": 2.94, "Co": 1.94}, "spin_polarisation_at_fermi_level_percent": -6, "list_of_orders": [{"order": "parallel spins", "energy_meV_per_magnetic_atom": 0}, {"order": "spins opposed in all of the Fe2–Fe2 pairs at 2.44 Å, all of the Co–Fe2 pairs at 2.45 Å, none of the Co–Fe3 pairs at 2.45 Å and none of the Co–Fe1 pairs at 2.46 Å", "energy_meV_per_magnetic_atom": 207}, {"order": "spins opposed in 1/3 of the Fe2–Fe2 pairs at 2.44 Å, none of the Co–Fe2 pairs at 2.45 Å, 1/4 of the Co–Fe3 pairs at 2.45 Å and 1/3 of the Co–Fe1 pairs at 2.46 Å", "energy_meV_per_magnetic_atom": 252}, {"order": "Co opposed to Fe (spins opposed in none of the Fe2–Fe2 pairs at 2.44 Å, all of the Co–Fe2 pairs at 2.45 Å, all of the Co–Fe3 pairs at 2.45 Å and all of the Co–Fe1 pairs at 2.46 Å) (1.2 μB on Co)", "energy_meV_per_magnetic_atom": 488}]}, "structure": {"cell": {"a": 4.011, "c": 17.337}, "sites": [["Fe", "3a", 0, 0, 0], ["Fe", "6c", 0, 0, 0.1447], ["Fe", "6c", 0, 0, 0.4271], ["Co", "6c", 0, 0, 0.2857]], "relaxed_in": "r²SCAN", "starting_structure": "a calculated one from the Alexandria database"}, "ground_state": {"method": "r²SCAN", "program": "dft", "energy_above_hull_meV_per_atom": 0}, "notes_on_the_results": {"notes": ["By their coarse meshes of k-points, the list's energies can be several meV off.", "The polarisation is averaged over about 0.1 eV, and is negative since it favours the minority spin.", "This is the lowest state found from 36 collinear starts. The list's distances and energies, per Fe or Co atom, are from rougher runs with fewer k-points, on the structure relaxed from parallel spins. With the two compared states relaxed and with the full k-points, the best other state lies 200 meV per Fe or Co atom higher. The list leaves out further states, from +265 up."]}}